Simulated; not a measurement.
{"series": "A free film of brookite (Pbca) TiO2 with (010) faces, 6 layers of cations thick, at its crystal's own lattice, with both faces ended alike", "what_changes": "the ending", "about": "These values are gathered from the members' own records, and the series may have further members that aren't given here. A pair of members is compared in the methods that have both. The methods disagree on it if two put it in opposite orders, each by more than any stated margin, and it's otherwise too close to tell if one is within that margin. Signs are counted likewise. A percentage is null where the mean size is within the margin. Agreement between methods doesn't show that they're right.", "quantities": [{"quantity": "the film's gap, in eV", "methods_and_checks": [{"for": ["bare"], "about": "Single points, in VASP unless another code is named, on r²SCAN+rVV10 structures that the learned potential PET-MAD searched, at 0 K with static nuclei. One-shot HSE06 is HSE06's energy and levels on r²SCAN+rVV10's orbitals, without self-consistency. The crystals' ionisation energies in HSE06, one-shot or self-consistent, against 9 from photoemission on oxides and GaN: 7% off on average (our mark is 10%), and 3 are too large in size; the changes between them are 71% off (mark 50%), and 24 of 27 go the right way. This missed our marks. A search with twice the effort, from another seed, found a lower form, by over 0.02 J/m², in 0 of 40 bare films that keep their phase. The largest gain was 0.00 J/m², or 0% of their mean surface energy. The records give the forms so found, but a film with no such start may have missed as much. One-shot gaps are wider than self-consistent ones by 10% in TiO2, 32% in CeO2, and within 5% of them in our other compounds that had both."}, {"for": ["2 × (H2O taken up) on each face", "5 × (H2O taken up) on each face", "2 × (HF taken up) on each face"], "about": "Single points, in VASP unless another code is named, on r²SCAN+rVV10 structures that the learned potential PET-MAD searched, at 0 K with static nuclei. One-shot HSE06 is HSE06's energy and levels on r²SCAN+rVV10's orbitals, without self-consistency. The crystals' ionisation energies in HSE06, one-shot or self-consistent, against 9 from photoemission on oxides and GaN: 7% off on average (our mark is 10%), and 3 are too large in size; the changes between them are 71% off (mark 50%), and 24 of 27 go the right way. This missed our marks. A search with twice the effort, from another seed, found a lower form, by over 0.02 J/m², in 3 of 34 films with an ending or moved ions that keep their phase. The largest gain was 0.09 J/m², or 8% of their mean surface energy. The records give the forms so found, but a film with no such start may have missed as much. With hydrogen on the faces, the levels depend on which of several nearly tied arrangements is lowest. In 33 of our first 94 watered films with several forms, those within 0.1 eV of each other differed by over 0.5 eV in the vacuum's step, and by up to 1.9 eV, or 30% of an ionisation energy. One-shot gaps are wider than self-consistent ones by 10% in TiO2, 32% in CeO2, and within 5% of them in our other compounds that had both."}], "members": [{"member": "bare", "r²SCAN+rVV10": 3.09, "one-shot HSE06": 4.62}, {"member": "2 × (H2O taken up) on each face", "r²SCAN+rVV10": 3.04, "one-shot HSE06": 4.57}, {"member": "5 × (H2O taken up) on each face", "note": "Some of its molecules are on no cation, and its levels depend on how those are turned, so they aren't compared."}, {"member": "2 × (HF taken up) on each face", "r²SCAN+rVV10": 3.04, "one-shot HSE06": 4.57}], "agreement": {"margin": 0.05, "one-shot HSE06 against r²SCAN+rVV10": {"on_each_member's_sign": {"agree": 3, "disagree": 0}, "on_each_pair's_order": {"agree": 0, "disagree": 0, "too_close_to_tell": 3}, "mean_difference": 1.53, "mean_absolute_difference_as_percent_of_the_mean_size": 50.1, "mean_absolute_difference_in_changes_between_members_as_percent_of_their_mean_size": null}}}, {"quantity": "the crystal's ionisation energy through the film's faces, as their mean, in eV", "methods_and_checks": [{"for": ["bare"], "about": "Single points, in VASP unless another code is named, on r²SCAN+rVV10 structures that the learned potential PET-MAD searched, at 0 K with static nuclei. One-shot HSE06 is HSE06's energy and levels on r²SCAN+rVV10's orbitals, without self-consistency. The crystals' ionisation energies in HSE06, one-shot or self-consistent, against 9 from photoemission on oxides and GaN: 7% off on average (our mark is 10%), and 3 are too large in size; the changes between them are 71% off (mark 50%), and 24 of 27 go the right way. This missed our marks. A search with twice the effort, from another seed, found a lower form, by over 0.02 J/m², in 0 of 40 bare films that keep their phase. The largest gain was 0.00 J/m², or 0% of their mean surface energy. The records give the forms so found, but a film with no such start may have missed as much. One-shot gaps are wider than self-consistent ones by 10% in TiO2, 32% in CeO2, and within 5% of them in our other compounds that had both."}, {"for": ["2 × (H2O taken up) on each face", "5 × (H2O taken up) on each face", "2 × (HF taken up) on each face"], "about": "Single points, in VASP unless another code is named, on r²SCAN+rVV10 structures that the learned potential PET-MAD searched, at 0 K with static nuclei. One-shot HSE06 is HSE06's energy and levels on r²SCAN+rVV10's orbitals, without self-consistency. The crystals' ionisation energies in HSE06, one-shot or self-consistent, against 9 from photoemission on oxides and GaN: 7% off on average (our mark is 10%), and 3 are too large in size; the changes between them are 71% off (mark 50%), and 24 of 27 go the right way. This missed our marks. A search with twice the effort, from another seed, found a lower form, by over 0.02 J/m², in 3 of 34 films with an ending or moved ions that keep their phase. The largest gain was 0.09 J/m², or 8% of their mean surface energy. The records give the forms so found, but a film with no such start may have missed as much. With hydrogen on the faces, the levels depend on which of several nearly tied arrangements is lowest. In 33 of our first 94 watered films with several forms, those within 0.1 eV of each other differed by over 0.5 eV in the vacuum's step, and by up to 1.9 eV, or 30% of an ionisation energy. One-shot gaps are wider than self-consistent ones by 10% in TiO2, 32% in CeO2, and within 5% of them in our other compounds that had both."}], "members": [{"member": "bare", "r²SCAN+rVV10": 7.44, "one-shot HSE06": 8.12}, {"member": "2 × (H2O taken up) on each face", "r²SCAN+rVV10": 7.11, "one-shot HSE06": 7.8}, {"member": "5 × (H2O taken up) on each face", "note": "Some of its molecules are on no cation, and its levels depend on how those are turned, so they aren't compared."}, {"member": "2 × (HF taken up) on each face", "r²SCAN+rVV10": 8.07, "one-shot HSE06": 8.76}], "agreement": {"margin": 0.05, "one-shot HSE06 against r²SCAN+rVV10": {"on_each_member's_sign": {"agree": 3, "disagree": 0}, "on_each_pair's_order": {"agree": 3, "disagree": 0}, "mean_difference": 0.687, "mean_absolute_difference_as_percent_of_the_mean_size": 9.1, "mean_absolute_difference_in_changes_between_members_as_percent_of_their_mean_size": 1.0}}}, {"quantity": "the mean surface stress, in N/m", "methods_and_checks": [{"for": ["bare"], "about": "Single points, in VASP unless another code is named, on r²SCAN+rVV10 structures that the learned potential PET-MAD searched, at 0 K with static nuclei. One-shot HSE06 is HSE06's energy and levels on r²SCAN+rVV10's orbitals, without self-consistency. It hasn't been checked against measurements. A search with twice the effort, from another seed, found a lower form, by over 0.02 J/m², in 0 of 40 bare films that keep their phase. The largest gain was 0.00 J/m², or 0% of their mean surface energy. The records give the forms so found, but a film with no such start may have missed as much."}, {"for": ["2 × (H2O taken up) on each face", "5 × (H2O taken up) on each face", "2 × (HF taken up) on each face"], "about": "Single points, in VASP unless another code is named, on r²SCAN+rVV10 structures that the learned potential PET-MAD searched, at 0 K with static nuclei. One-shot HSE06 is HSE06's energy and levels on r²SCAN+rVV10's orbitals, without self-consistency. It hasn't been checked against measurements. A search with twice the effort, from another seed, found a lower form, by over 0.02 J/m², in 3 of 34 films with an ending or moved ions that keep their phase. The largest gain was 0.09 J/m², or 8% of their mean surface energy. The records give the forms so found, but a film with no such start may have missed as much."}], "members": [{"member": "bare", "r²SCAN+rVV10": -0.75}, {"member": "2 × (H2O taken up) on each face", "r²SCAN+rVV10": -0.44}, {"member": "5 × (H2O taken up) on each face", "note": "Some of its molecules are on no cation, and its levels depend on how those are turned, so they aren't compared.", "r²SCAN+rVV10": -0.12}, {"member": "2 × (HF taken up) on each face", "r²SCAN+rVV10": -0.83}]}, {"quantity": "the mean surface energy of its two faces, against free H2O at 0 K, in J/m²", "methods_and_checks": ["Single points, in VASP unless another code is named, on r²SCAN+rVV10 structures that the learned potential PET-MAD searched, at 0 K with static nuclei. One-shot HSE06 is HSE06's energy and levels on r²SCAN+rVV10's orbitals, without self-consistency. r²SCAN+rVV10's adsorption energies of water, with no vibrations, against 10 heats measured on oxides' powders: 39% off on average (our mark is 25%), and 10 are too large in size; the changes between them are 59% off (mark 50%), and 26 of 33 go the right way. This missed our marks. r²SCAN+rVV10's adsorption energies of water and ammonia, with no vibrations, against 6 from thermal desorption off single faces of TiO2 and MgO: 24% off on average (our mark is 25%), and 5 are too large in size; the changes between them are 40% off (mark 50%), and 6 of 6 go the right way. This met our marks. r²SCAN+rVV10's surface energies with water, against 7 measured on powders: 62% off on average (our mark is 25%), and 0 are too large in size; the changes between them are 92% off (mark 50%), and 13 of 17 go the right way. This missed our marks. A search with twice the effort, from another seed, found a lower form, by over 0.02 J/m², in 3 of 34 films with an ending or moved ions that keep their phase. The largest gain was 0.09 J/m², or 8% of their mean surface energy. The records give the forms so found, but a film with no such start may have missed as much."], "members": [{"member": "2 × (H2O taken up) on each face", "r²SCAN+rVV10": 0.353, "r²SCAN": 0.232, "PBEsol": 0.139, "LDA": 0.095, "one-shot HSE06": 0.207}, {"member": "5 × (H2O taken up) on each face", "note": "Some of its molecules are on no cation, and its levels depend on how those are turned, so they aren't compared.", "r²SCAN+rVV10": -0.607, "r²SCAN": -0.574, "PBEsol": -0.666, "LDA": -1.106, "one-shot HSE06": -0.393}], "agreement": {"margin": 0.02, "all methods": {"on_each_member's_sign": {"agree": 2, "disagree": 0}, "on_each_pair's_order": {"agree": 1, "disagree": 0}}, "r²SCAN against r²SCAN+rVV10": {"on_each_member's_sign": {"agree": 2, "disagree": 0}, "on_each_pair's_order": {"agree": 1, "disagree": 0}, "mean_difference": -0.044, "mean_absolute_difference_as_percent_of_the_mean_size": 16.0, "mean_absolute_difference_in_changes_between_members_as_percent_of_their_mean_size": 16.0}, "PBEsol against r²SCAN+rVV10": {"on_each_member's_sign": {"agree": 2, "disagree": 0}, "on_each_pair's_order": {"agree": 1, "disagree": 0}, "mean_difference": -0.137, "mean_absolute_difference_as_percent_of_the_mean_size": 28.4, "mean_absolute_difference_in_changes_between_members_as_percent_of_their_mean_size": 16.1}, "LDA against r²SCAN+rVV10": {"on_each_member's_sign": {"agree": 2, "disagree": 0}, "on_each_pair's_order": {"agree": 1, "disagree": 0}, "mean_difference": -0.379, "mean_absolute_difference_as_percent_of_the_mean_size": 78.9, "mean_absolute_difference_in_changes_between_members_as_percent_of_their_mean_size": 25.1}, "one-shot HSE06 against r²SCAN+rVV10": {"on_each_member's_sign": {"agree": 2, "disagree": 0}, "on_each_pair's_order": {"agree": 1, "disagree": 0}, "mean_difference": 0.034, "mean_absolute_difference_as_percent_of_the_mean_size": 37.5, "mean_absolute_difference_in_changes_between_members_as_percent_of_their_mean_size": 37.5}}}, {"quantity": "the film's energy over the compound's usual crystal, against free H2O at 0 K, in meV per cation", "methods_and_checks": ["Single points, in VASP unless another code is named, on r²SCAN+rVV10 structures that the learned potential PET-MAD searched, at 0 K with static nuclei. One-shot HSE06 is HSE06's energy and levels on r²SCAN+rVV10's orbitals, without self-consistency. r²SCAN+rVV10's adsorption energies of water, with no vibrations, against 10 heats measured on oxides' powders: 39% off on average (our mark is 25%), and 10 are too large in size; the changes between them are 59% off (mark 50%), and 26 of 33 go the right way. This missed our marks. r²SCAN+rVV10's adsorption energies of water and ammonia, with no vibrations, against 6 from thermal desorption off single faces of TiO2 and MgO: 24% off on average (our mark is 25%), and 5 are too large in size; the changes between them are 40% off (mark 50%), and 6 of 6 go the right way. This met our marks. r²SCAN+rVV10's surface energies with water, against 7 measured on powders: 62% off on average (our mark is 25%), and 0 are too large in size; the changes between them are 92% off (mark 50%), and 13 of 17 go the right way. This missed our marks. A search with twice the effort, from another seed, found a lower form, by over 0.02 J/m², in 3 of 34 films with an ending or moved ions that keep their phase. The largest gain was 0.09 J/m², or 8% of their mean surface energy. The records give the forms so found, but a film with no such start may have missed as much."], "members": [{"member": "2 × (H2O taken up) on each face", "r²SCAN+rVV10": 70.5, "r²SCAN": 28.0, "PBEsol": -7.9, "LDA": -8.4, "one-shot HSE06": 8.0}, {"member": "5 × (H2O taken up) on each face", "note": "Some of its molecules are on no cation, and its levels depend on how those are turned, so they aren't compared.", "r²SCAN+rVV10": -164.0, "r²SCAN": -169.0, "PBEsol": -204.6, "LDA": -301.8, "one-shot HSE06": -138.7}], "agreement": {"margin": 3.0, "all methods": {"on_each_member's_sign": {"agree": 1, "disagree": 1}, "on_each_pair's_order": {"agree": 1, "disagree": 0}}, "r²SCAN against r²SCAN+rVV10": {"on_each_member's_sign": {"agree": 2, "disagree": 0}, "on_each_pair's_order": {"agree": 1, "disagree": 0}, "mean_difference": -23.8, "mean_absolute_difference_as_percent_of_the_mean_size": 20.3, "mean_absolute_difference_in_changes_between_members_as_percent_of_their_mean_size": 16.0}, "PBEsol against r²SCAN+rVV10": {"on_each_member's_sign": {"agree": 1, "disagree": 1}, "on_each_pair's_order": {"agree": 1, "disagree": 0}, "mean_difference": -59.5, "mean_absolute_difference_as_percent_of_the_mean_size": 50.7, "mean_absolute_difference_in_changes_between_members_as_percent_of_their_mean_size": 16.1}, "LDA against r²SCAN+rVV10": {"on_each_member's_sign": {"agree": 1, "disagree": 1}, "on_each_pair's_order": {"agree": 1, "disagree": 0}, "mean_difference": -108.0, "mean_absolute_difference_as_percent_of_the_mean_size": 92.4, "mean_absolute_difference_in_changes_between_members_as_percent_of_their_mean_size": 25.1}, "one-shot HSE06 against r²SCAN+rVV10": {"on_each_member's_sign": {"agree": 2, "disagree": 0}, "on_each_pair's_order": {"agree": 1, "disagree": 0}, "mean_difference": -18.6, "mean_absolute_difference_as_percent_of_the_mean_size": 37.4, "mean_absolute_difference_in_changes_between_members_as_percent_of_their_mean_size": 37.4}}}, {"quantity": "the energy of the change from the bare film, against free H2O at 0 K, in eV for each (H2O taken up)", "methods_and_checks": ["Single points, in VASP unless another code is named, on r²SCAN+rVV10 structures that the learned potential PET-MAD searched, at 0 K with static nuclei. One-shot HSE06 is HSE06's energy and levels on r²SCAN+rVV10's orbitals, without self-consistency. r²SCAN+rVV10's adsorption energies of water, with no vibrations, against 10 heats measured on oxides' powders: 39% off on average (our mark is 25%), and 10 are too large in size; the changes between them are 59% off (mark 50%), and 26 of 33 go the right way. This missed our marks. r²SCAN+rVV10's adsorption energies of water and ammonia, with no vibrations, against 6 from thermal desorption off single faces of TiO2 and MgO: 24% off on average (our mark is 25%), and 5 are too large in size; the changes between them are 40% off (mark 50%), and 6 of 6 go the right way. This met our marks. r²SCAN+rVV10's surface energies with water, against 7 measured on powders: 62% off on average (our mark is 25%), and 0 are too large in size; the changes between them are 92% off (mark 50%), and 13 of 17 go the right way. This missed our marks. A search with twice the effort, from another seed, found a lower form, by over 0.02 J/m², in 3 of 34 films with an ending or moved ions that keep their phase. The largest gain was 0.09 J/m², or 8% of their mean surface energy. The records give the forms so found, but a film with no such start may have missed as much."], "members": [{"member": "2 × (H2O taken up) on each face", "r²SCAN+rVV10": -1.362, "r²SCAN": -1.215, "PBEsol": -1.188, "LDA": -1.607, "one-shot HSE06": -1.026}, {"member": "5 × (H2O taken up) on each face", "note": "Some of its molecules are on no cation, and its levels depend on how those are turned, so they aren't compared.", "r²SCAN+rVV10": -1.108, "r²SCAN": -0.959, "PBEsol": -0.947, "LDA": -1.347, "one-shot HSE06": -0.763}], "agreement": {"margin": 0.03, "all methods": {"on_each_member's_sign": {"agree": 2, "disagree": 0}, "on_each_pair's_order": {"agree": 1, "disagree": 0}}, "r²SCAN against r²SCAN+rVV10": {"on_each_member's_sign": {"agree": 2, "disagree": 0}, "on_each_pair's_order": {"agree": 1, "disagree": 0}, "mean_difference": 0.148, "mean_absolute_difference_as_percent_of_the_mean_size": 12.0, "mean_absolute_difference_in_changes_between_members_as_percent_of_their_mean_size": 0.8}, "PBEsol against r²SCAN+rVV10": {"on_each_member's_sign": {"agree": 2, "disagree": 0}, "on_each_pair's_order": {"agree": 1, "disagree": 0}, "mean_difference": 0.168, "mean_absolute_difference_as_percent_of_the_mean_size": 13.6, "mean_absolute_difference_in_changes_between_members_as_percent_of_their_mean_size": 5.1}, "LDA against r²SCAN+rVV10": {"on_each_member's_sign": {"agree": 2, "disagree": 0}, "on_each_pair's_order": {"agree": 1, "disagree": 0}, "mean_difference": -0.242, "mean_absolute_difference_as_percent_of_the_mean_size": 19.6, "mean_absolute_difference_in_changes_between_members_as_percent_of_their_mean_size": 2.4}, "one-shot HSE06 against r²SCAN+rVV10": {"on_each_member's_sign": {"agree": 2, "disagree": 0}, "on_each_pair's_order": {"agree": 1, "disagree": 0}, "mean_difference": 0.341, "mean_absolute_difference_as_percent_of_the_mean_size": 27.6, "mean_absolute_difference_in_changes_between_members_as_percent_of_their_mean_size": 3.5}}}]}